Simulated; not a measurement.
{"formula": "HfRhIrCu", "space_group": "Pmmm", "property": "Bader charges", "method": {"name": "r²SCAN, with Bader's analysis of the density", "program": "our DFT code", "known_error": "In our tests on over 100 crystals, our DFT code's and VASP's mean charges of an element differed by 0.01 e in the median, and by about 0.3 e at most, in perchlorates, where our DFT code's match a calculation with all the electrons."}, "notes": ["A Bader charge is not an oxidation state: in a salt it's usually smaller, and in an alloy it also counts how the atoms share the space.", "Our own script averages the atoms' charges, and gives any maximum of the density on a bond between two like atoms of a non-metal or metalloid to those atoms.", "Electrons between the atoms, as in an electride, count as an atom's unless the density has a maximum there.", "The values leave out spin–orbit coupling."], "structure": {"cell": {"a": 3.684, "b": 3.98, "c": 4.014}, "sites": [["Hf", "1a", 0, 0, 0], ["Rh", "1f", 0.5, 0.5, 0], ["Ir", "1d", 0.5, 0, 0.5], ["Cu", "1g", 0, 0.5, 0.5]], "relaxed_in": "r²SCAN", "starting_structure": "a calculated one from the Alexandria database"}, "values": {"mean_charges_e": {"Hf": 1.79, "Rh": -0.69, "Ir": -1.08, "Cu": -0.02}, "mean_basin_volumes_Å3": {"Hf": 11.6, "Rh": 16.5, "Ir": 19.1, "Cu": 11.7}}, "ground_state": {"method": "r²SCAN", "program": "our DFT code", "energy_above_hull_meV_per_atom": 25, "magnetic_order": "none"}, "run_times": {"this_property": ["Our DFT code, r²SCAN single point with Bader charges (4 atoms, 3,432 k-points): 48 s on 4 vCPUs (AMD EPYC)."]}}